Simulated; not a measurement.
{"formula": "C5H4O2", "space_group": "Pna2_1", "property": "refractive index and optical absorption", "method": {"name": "r²SCAN+rVV10 by independent particles, moved to HSE06's gap, without excitons, local fields, phonons or spin–orbit coupling", "program": "dft", "known_error": "In our tests on three crystals of molecules or rare-gas atoms the refractive index was 6 to 9% too high, partly because their relaxed cells are denser than the measured ones."}, "notes": ["Local fields, which are strong in a molecule or a molecular ion, would lower the index most along its bonds, and can halve the birefringence, though they hardly changed a carbonate's.", "The onsets rest on HSE06's gap, which is too narrow in such crystals, and leave out excitons, which lower a real edge and so take back much of that error, or reverse it. In our two tests, that gap lay 0.3 and 0.4 eV above the measured edge of absorption.", "Coordinates of k are in the reciprocal axes of the conventional cell.", "The remaining notes are on the crystal's structure and ground state.", "In a crystal of molecules, the gap in r²SCAN+rVV10 was typically 35 to 45% narrower than by G₀W₀ in our tests."], "caution": "The crystal's structure or ground state is in some doubt; see the notes after the results.", "values": {"refractive_index_at_long_wavelengths": 1.77, "electronic_permittivity": 3.14, "refractive_index_at_589_nm": 1.83, "refractive_index_at_589_nm_by_polarisation": {"along a": 1.88, "along b": 1.68, "along c": 1.92}, "birefringence_at_long_wavelengths": 0.224, "birefringence_at_589_nm": 0.244, "abbe_number": 17, "onset_of_direct_absorption_at_1_per_μm_eV": 4.14, "onset_above_band_gap_eV": 0.12, "onset_of_direct_absorption_at_10_per_μm_eV": 4.19, "direct_absorption_at_589_nm_per_μm": 0, "efficiency_of_an_ideal_solar_cell_0.5_μm_thick_by_direct_absorption_percent": 0.0}, "structure": {"cell": {"a": 19.079, "b": 3.751, "c": 5.834}, "sites": [["C", "4a", 0.0631, 0.1691, 0], ["C", "4a", 0.0838, 0.3462, 0.1918], ["C", "4a", 0.1125, 0.0772, 0.8255], ["C", "4a", 0.1548, 0.4475, 0.2215], ["C", "4a", 0.2004, 0.3724, 0.0516], ["H", "4a", 0.0093, 0.0858, 0.9764], ["H", "4a", 0.0461, 0.4109, 0.3244], ["H", "4a", 0.1714, 0.5867, 0.374], ["H", "4a", 0.2554, 0.4426, 0.0508], ["O", "4a", 0.1026, 0.9033, 0.6523], ["O", "4a", 0.181, 0.1998, 0.8595]], "relaxed_in": "r²SCAN+rVV10", "starting_structure": "a measured one from the Crystallography Open Database"}, "ground_state": {"method": "r²SCAN+rVV10", "program": "dft", "energy_above_hull_meV_per_atom": 294, "magnetic_order": "none"}, "notes_on_the_results": {"notes": ["Every transition is moved up by 0.81 eV, which makes the least direct gap 4.12 eV, as in HSE06. The band gap in HSE06 is 4.01 eV, and without phonons nothing is absorbed between the two.", "The transition across r²SCAN+rVV10's least direct gap, at a point near k = (0, 0, 0.2), is forbidden or nearly so: its Kane energy 2|p|²/m is under 0.01 eV. The first transition at that point whose mean Kane energy is 1 eV or more lies 1.84 eV higher. But absorption is strong just above that gap, so the transition across the least direct gap doesn't describe the edge.", "The polarisations' onsets lie close together: their spread, from where one reaches 1 per μm to where all do, is 0.04 eV.", "Up to 11 eV, the mean ε₂, smoothed by 0.1 eV, has 6 peaks, of which the lowest in energy and the most prominent are 6.3 at 4.4 eV, 7.6 at 6.1 eV, 1.8 at 6.9 eV and 2.0 at 9.4 eV.", "The remaining notes are on the crystal's structure and ground state.", "Its volume ends 5% smaller than in the measured structure from which it began. The calculation leaves out thermal and zero-point expansion.", "Another structure of this formula, one from the Materials Project in space group P-1, whose strongest bonds, judged by their lengths, form chains, lies 71 meV per atom below the crystal."]}, "run_times": {"this_property": ["HSE06 single point with band energies (44 atoms, 18 k-points, bands at 8 k-points): 24 s on 16 vCPUs (AMD EPYC).", "r²SCAN+rVV10 single point with independent-particle optics (44 atoms, 48 k-points, 24-point k-mesh for the optics, 176 bands, k·p interpolation between the k-points): 27 s on 16 vCPUs (AMD EPYC).", "r²SCAN+rVV10 single point with independent-particle optics (44 atoms, 48 k-points, 1 k-point for the optics, 61 empty bands): 66 s on 16 vCPUs (Intel Xeon).", "Together these used 31 vCPU-minutes."]}}